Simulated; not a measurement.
{"formula": "Ag2Sc2PuS6", "space_group": "C2/m", "property": "effective masses", "method": {"name": "r²SCAN without spin–orbit coupling or phonons, as the bare bands' conductivity masses, averaged over each edge's carriers at 300 K", "program": "The DFT code and BoltzTraP2 26.3.1", "known_error": "We have no test on magnets or on bands as narrow as its electrons', whose masses depend strongly on the functional, and whose real carriers often hop as small polarons."}, "notes": ["A carrier's mass is the harmonic mean over directions.", "The distance to the next band is the least at one k-point, among the states within 0.1 eV of the edge.", "The masses are averaged over magnetic domains.", "The moments are held in their order, which a real crystal may have lost at 300 K. Another order, even of nearly the same energy, can halve or double a heavy mass.", "In reality an actinide's 5f bands are much changed by spin–orbit coupling and by correlation, which are left out, so the figures for any edge that is made of them are only a rough guide.", "The remaining notes are on the crystal's structure and ground state.", "A partly filled 5f shell has several states in r²SCAN, and a calculation can end in one that is up to 0.1 eV per atom above the lowest, with another gap and another ranking of the magnetic orders.", "r²SCAN puts the filled 5f levels of plutonium too high and the empty ones too low, so the real gap may be much wider than r²SCAN's.", "r²SCAN can choose the wrong magnetic order, or give one to a crystal that really has none."], "caution": "Some of these results are doubtful; see the notes after them.", "structure": {"cell": {"a": 6.603, "b": 11.611, "c": 6.456, "beta": 100.5}, "sites": [["Ag", "4g", 0, 0.1282, 0], ["Sc", "4h", 0, 0.3344, 0.5], ["Pu", "2c", 0, 0, 0.5], ["S", "4i", 0.3027, 0, 0.2754], ["S", "8j", 0.2084, 0.1744, 0.7213]], "relaxed_in": "r²SCAN", "starting_structure": "a calculated one from the Alexandria database"}, "values": {"electron_mass_mₑ": 13, "electron_masses_by_direction_mₑ": {"at 16° from a": 7.5, "along b": 19, "at 16° from the normal to the ab plane": 23}, "electron_density_of_states_mass_mₑ": 12, "effective_density_of_conduction_states_at_300_K_per_cm3": 1e+21, "distance_to_the_next_conduction_band_of_its_spin_eV": 0.13, "hole_mass_mₑ": 1.2, "hole_masses_by_direction_mₑ": {"at 18° from [101]": 0.82, "at 17° from [10−1]": 1.1, "along b": 2.8}, "hole_density_of_states_mass_mₑ": 2.2, "effective_density_of_valence_states_at_300_K_per_cm3": 8.4e+19, "distance_to_the_next_valence_band_of_its_spin_eV": 0.03}, "ground_state": {"method": "r²SCAN", "program": "dft", "energy_above_hull_meV_per_atom": 29, "magnetic_order": "antiferromagnetic", "kind_of_order_is_decided_in_this_method": false}, "notes_on_the_results": {"notes": ["The gap of these bands, 0.68 eV, is well under HSE06's, 1.50, so their edges may be other states than the real ones, or have other shapes.", "The magnetic cell is twice as large as the crystal's primitive cell. That folds the bands, so the next band can be the same one, brought from another wavevector.", "The remaining notes are on the crystal's structure and ground state.", "The ground state's moments on plutonium are the spins alone, without the orbital moments that spin–orbit coupling brings. The real moments on plutonium, and their order, may be quite different, or they may vanish.", "The magnetic order is undecided, since the lowest states are too close to rank with confidence.", "In its magnetic order, a distortion strains the crystal by up to 0.3% and shifts atoms by up to 0.01 Å, which is averaged out in the structure that is given."]}, "run_times": {"this_property": ["r²SCAN single point with band energies, 6 runs (22 atoms, 96 k-points, spin-polarised): from 2.6 min (bands at 2 k-points) to 20 min (bands at 289 k-points) on 16 vCPUs (Intel Xeon), summing to 60 min.", "BoltzTraP2, band interpolation and Boltzmann transport (22 atoms, 14 bands, 576 irreducible k-points): 9 s on 4 vCPUs (AMD EPYC).", "Together these used 16 vCPU-hours."]}}